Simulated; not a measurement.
{"title": "A matched pair for the selective deposition of HfO₂: Hf(OtBu)₄, with no inhibitor, on Cu(111) and on hydroxylated SiC", "precursor": "Hf(OtBu)₄ [tetrakis(tert-butoxo)hafnium]", "series": ["Selective deposition: each precursor, with no inhibitor, on two surfaces. The first is bare Cu(111), and the second is 4H-SiC(0001), with one OH on each top Si atom", "Selective deposition: Hf(OtBu)₄ [tetrakis(tert-butoxo)hafnium], with no inhibitor, on two surfaces. The first is bare Cu(111), and the second is each member in turn"], "method": "Plane-wave PAW DFT, on periodic slabs. Learned potentials quenched any glass and proposed the poses and paths, and r²SCAN+rVV10 refined the lowest, so it gives the structures, bond lengths and charges. The other functionals' energies are single points on those structures, with hybrids only where the slab has a gap. A lower pose or path may exist, and only a few sorts of first reaction were searched.", "known_errors": "Such calculations failed our test of whether they predict a measured selectivity. A kinetic rule, which we fixed beforehand, turned their energies into a call of growth on one surface, on the other, or with no selectivity. It was right for 22 of 50 published cases (44%), where always saying “no selectivity” is right for 25. Of the 25 selective cases it got 6 and had 3 backwards, and it called 9 of the other 25 selective. Where all the functionals agreed it was right for 19 of 38. On 24 further cases it got 11, as does that same guess. This tests the slabs, the energies and that rule together, and says nothing of any one energy's accuracy. The simpler comparisons of rates that are given here weren't tested themselves, and neither they nor the methods' agreement should be read as a forecast of whether or where a film grows. Each surface is one small, ideal patch, which is taken to stay as it is. A rate is that of the most reactive site that was found, however scarce, so a face with few such sites can seem as reactive as one with many. Steps, grain boundaries, dirt, later reactions, the precursor's decomposition in the gas and the growth of nuclei are left out, so a ratio of first steps' rates isn't a film's selectivity. This method's transition states missed our check against measurements: r²SCAN+rVV10 put 18 of 19, mostly of small molecules on silicon and metals, lower against the gas than experiments do, and was off by 0.38 eV on average (76% of their mean size, or 3.7 decades in a rate at 250 °C), and rev-vdW-DF2 by 0.30 eV (59%). A second check judged r²SCAN+rVV10's mean errors by pass marks that we fixed beforehand. Its measurements are mostly of small molecules, and its desorptions mostly of weakly bound ones, near 200 K. The 55 free-energy barriers to desorption from metals were 22% off, mostly too high, which passes, but is no better than guessing one value for all (rev-vdW-DF2 was 30% off, mostly too low, and misses). Without Au and Ag r²SCAN+rVV10's error is 32%, which would miss. The 31 on bare oxides and graphite were 18% off, which passes (rev-vdW-DF2 was 29% off, and misses). The 20 prefactors of desorption were 1.5 decades off, mostly too high, which only just passes, but is no better than guessing one value for all. The 16 free-energy barriers to a first reaction on metals were 26% off, mostly too low, which misses (rev-vdW-DF2 was 26% off, mostly too low, and misses). The 14 free-energy barriers to a layer's decomposition on metals were 51% off, mostly too high, which misses, and is no better than guessing one value for all (rev-vdW-DF2 was 50% off, and misses). The worst was four times too high, in a perfect layer that left its fragments no free site, and 3 more layers gave no value. The 10 chances that a precursor reacts at a collision were 4.2 decades off, too high in 8, which misses, and is no better than guessing one value for all (rev-vdW-DF2 was 4.0 decades off, too high in 8, and misses). About half of those references are our estimates from the dose that saturates a face, whereas the calculation is for its best site. The 12 chances that H₂ or CH₄ reacts at a collision with a metal were 1.6 decades off, too high in 12, which passes (rev-vdW-DF2 was 1.0 decades off, too high in 10, and passes). The 43 full layers' densities were 27% off, which misses. On metals the outcome was right for 42 of 43 molecules that react on heating, and 18 of 27 that leave whole, which misses. Another 5 of its slowest cases hadn't ended. No rate was checked for a precursor of Mo, Ru or Hf, on a native oxide, or for any precursor on a layer.", "definitions": "Energies are electronic ones, in eV, with no zero-point term. A binding energy, a top and a reaction energy count from the surface and the molecule apart, and are negative where they lie lower. A reaction's top is its highest saddle, or what stands in for one, and its products may lie higher still. Its barrier is that top above the whole molecule's bound state, as it's given. No barrier was searched between that state and the gas or a path's start, so the desorption barrier is taken as the binding's size. A reaction's values are those of the site where its path was followed, and its product may lie lower at another. A table of the fastest reaction's rates takes each method's own fastest at each temperature. A star marks what is bound to the surface, and ·H a molecule or ligand that has taken up a hydrogen.", "rates": {"about": "Rates are by transition-state theory, from each named method's energies on r²SCAN+rVV10's structures, with a value for each temperature. The spread is the range of the methods' logarithms. rev-vdW-DF2 and optB88-vdW are close kin, so their agreement shows little. Gases are ideal, with their translation, rigid rotation, symmetry number and spin. Calculated vibrations are r²SCAN+rVV10's harmonic ones, of the whole molecule and of the surface's light atoms that it engages. A small imaginary one counts as real, and any under 50 cm⁻¹ is raised to that. Every site is taken to cover 0.2 nm², to match the calculated one, to ignore its neighbours and to trap each molecule that strikes it while it's empty. Desorption follows from that by detailed balance. “At once” marks a constant over kT/h, about 10¹³ s⁻¹, where this theory fails and no spread is given. A reaction's rate is how fast an unreacted site is converted for good, if that were its only reaction. A product can fall back until its by-product leaves, or until a further step uses it up, which is assumed to take a second. Only the time that a site spends unreacted is counted, so a rate can exceed that step's. An H atom that splits off an arriving molecule on a metal is assumed not to return. The rate includes the wait for a molecule, so it can't exceed the collisions, and methods that all reach that limit may still differ on the barrier. Tunnelling, other conformers and a weakly bound molecule's free gliding are left out, so the spread isn't the whole error. These are single steps on an ideal face, and not rates of growth.", "celsius": [150, 250, 350], "pressures_Pa": {"precursor": 10}}, "surfaces": {"Cu(111)": {"is": "bare Cu(111)", "work_function_eV": {"r²SCAN+rVV10": 4.94}}, "hydroxylated SiC": {"is": "4H-SiC(0001), with one OH on each top Si atom", "note": "The full, ordered layer is an idealised ending. It ends on a hexagonally stacked bilayer, which is one of this polytype's two sorts of terrace.", "slab's_band_edges_from_the_vacuum_eV": {"r²SCAN+rVV10": {"highest_filled": -5.77, "lowest_empty": -2.99}, "HSE06-D3(BJ)": {"highest_filled": -6.27, "lowest_empty": -2.9}}}}, "precursor_on_the_clean_surfaces": {"Cu(111)": {"cell": "1.48 nm², 108 atoms before the gas, 3×3 k-points and 540 eV", "whole_molecule": {"held_by": "4 bonds between its Hf and the face's Cu and 2 bonds between its O and the face's Cu", "shortest_distances_Å": {"its Hf to the face's Cu": 2.94, "its O to the face's Cu": 2.05}, "its_most_stretched_bond": "Hf–O, by 10%", "bader_charge_of_the_bound_molecule_e": -0.1, "binding_energy_eV": {"r²SCAN+rVV10": -1.62, "rev-vdW-DF2": -0.87, "optB88-vdW": -1.29, "spread": "0.75 eV (46%)"}, "vibrations": "calculated", "desorption": {"log10_prefactor_per_second_at_250_C": 22.0, "log10_rate_constant_per_second": {"r²SCAN+rVV10": [2.8, 6.5, 8.9], "rev-vdW-DF2": [11.7, "at once", "at once"], "optB88-vdW": [6.7, 9.7, 11.6], "spread": [8.9, null, null]}}}, "fastest_reaction_by_r²SCAN+rVV10_at_250_C": {"equation": "Hf(OtBu)₄ → Hf(OtBu)₃* + OtBu*", "doubts": ["Some of these results are doubtful; see the notes after them."], "sort": "scission of its Hf–OtBu bond", "lengths_at_its_top_Å": {"Hf–O, parting": 3.09}, "bader_charge_of_the_gas's_atoms_at_its_end_e": -0.12, "reaction_energy_eV": {"r²SCAN+rVV10": -1.97, "rev-vdW-DF2": -1.26, "optB88-vdW": -1.66, "spread": "0.71 eV (36%)"}, "vibrations": "calculated", "log10_prefactor_per_second_at_250_C": 13.8, "notes_on_the_results": {"doubts": ["By r²SCAN+rVV10 at 250 °C its product mostly falls back, so its rate rests on the assumed further step, and would be higher if that is quicker, as when its parts move apart on the metal or one of them desorbs.", "On its path the molecule comes near its periodic image, so the values include that contact.", "Its reaction energy is that of a lower form of the product, to which no way was calculated."]}}, "other_reactions": [{"equation": "Hf(OtBu)₄ → C₁₆H₃₅HfO₄* + H*, by C–H scission", "doubts": ["Some of these results are doubtful; see the notes after them."], "r²SCAN+rVV10": {"reaction_energy_eV": -1.03}, "notes_on_the_results": {"doubts": ["Its reaction energy is that of a lower form of the product, to which no way was calculated."]}}]}, "hydroxylated SiC": {"cell": "1.80 nm², 242 atoms before the gas, 1×1 k-points and 540 eV", "whole_molecule": {"held_by": "no bond or hydrogen bond, going by distances", "shortest_distances_Å": {"its H to the face's H": 2.16}, "bader_charge_of_the_bound_molecule_e": 0.03, "binding_energy_eV": {"r²SCAN+rVV10": -0.88, "rev-vdW-DF2": -0.72, "optB88-vdW": -1.11, "HSE06-D3(BJ)": -0.89, "ωB97M-V": -0.97, "spread": "0.39 eV (44%)"}, "vibrations": "calculated", "desorption": {"log10_prefactor_per_second_at_250_C": 19.4, "log10_rate_constant_per_second": {"r²SCAN+rVV10": [10.2, 11.9, 13.1], "rev-vdW-DF2": [12.1, "at once", "at once"], "optB88-vdW": [7.4, 9.7, 11.3], "HSE06-D3(BJ)": [10.1, 11.9, 13.0], "ωB97M-V": [9.1, 11.1, 12.4], "spread": [4.7, null, null]}}}, "fastest_reaction_by_r²SCAN+rVV10_at_250_C": {"equation": "O–H* + Hf(OtBu)₄ → O–Hf(OtBu)₃* + tBuOH", "sort": "exchange of its OtBu with the face's O–H", "lengths_at_its_top_Å": {"O–H, parting": 1.07, "H–O, forming": 1.41, "Hf–O, forming": 2.27}, "reaction_energy_with_the_by_product_in_the_gas_eV": {"r²SCAN+rVV10": -1.53, "rev-vdW-DF2": -1.18, "optB88-vdW": -1.6, "HSE06-D3(BJ)": -1.52, "ωB97M-V": -1.71, "spread": "0.53 eV (35%)"}, "desorption_barrier_of_the_by_product_eV": "The products lie under 0.1 eV higher apart than where the path ended, which may be a strained state.", "vibrations": "calculated", "log10_prefactor_per_second_at_250_C": 8.3}}}, "comparison": {"about": "These are calculated steps on ideal slabs, and no forecast of whether or where a film grows, even where the methods agree. A rule that we built on such steps called 22 of 50 published cases of selective deposition rightly (44%), where always saying “no selectivity” gets 25. What follows comes from the same states as the rates above. The precursor's uptake is how often an empty site gains it for at least a second. Where the bound molecule stays that long, every collision is assumed to count, less any that a calculated saddle before that state turns back. Otherwise it's the collisions times the chance of its likeliest reaction that leaves its central atom there. It has a range where a product can fall back or carry that atom off, or where the whole molecule, if it ignored its neighbours, would fill most sites but leaves within a second, as the further step that uses that state up takes a second or no time. Where r²SCAN+rVV10 has a by-product leave within that second, its calculated exit is the further step, and gives no range.", "log10_of_the_precursor's_uptake_on_Cu(111)_over_that_on_hydroxylated SiC": {"r²SCAN+rVV10": [6.6, 6.5, "4.1 to 7.8"], "rev-vdW-DF2": [5.8, "3.1 to 6.0", "1.2 to 5.5"], "optB88-vdW": [3.3, "1.2 to 4.2", "-0.4 to 4.0"], "spread": [3.3, 5.3, 4.5]}, "at_250_C": "By r²SCAN+rVV10, on Cu(111) the precursor is taken up by reacting (Hf(OtBu)₄ → Hf(OtBu)₃* + OtBu*), at about 10^3 s⁻¹. On hydroxylated SiC the precursor is taken up by reacting (O–H* + Hf(OtBu)₄ → O–Hf(OtBu)₃* + tBuOH), at about 10^-3 s⁻¹. Its calculated uptake is at least tenfold faster on Cu(111) by all 3 methods."}, "run_times": {"about": "Measured hours of all the calculations that this pair draws on, most of which other records share. A card is a GPU.", "programs": ["dft", "dft", "PET-MAD-S 1.6.0", "dft-python", "simple-dftd3 1.7"], "r²SCAN+rVV10": {"core_hours": 2669.75}, "rev-vdW-DF2": {"core_hours": 99.06}, "optB88-vdW": {"core_hours": 133.04}, "HSE06-D3(BJ)": {"core_hours": 36.64}, "ωB97M-V": {"core_hours": 98.87, "card_hours": 0.01}, "searches, and other runs": {"core_hours": 393.93, "card_hours": 0.09}}}